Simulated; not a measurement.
{"formula": "CaTe2", "space_group": "Pa-3", "property": "point defect", "of": {"defect": "Ca vacancy"}, "method": {"name": "r²SCAN+rVV10 supercell at one k-point, searched from several starting structures in PBEsol, corrected for its size, and set against HSE06's band edges", "program": "VASP 6.6.1, with our DFT code for the band edges and the permittivity, and pydefect 0.10.1 for the correction"}, "notes": ["Charges from +4 to −4 were calculated, in a supercell of 48 atoms whose images lie 13.0 Å apart. There, at one mean-value k-point, away from Γ, VASP relaxed 30 defect structures with PBEsol, and then, with r²SCAN+rVV10, the best at each charge that the defect held. A relaxation stops, often at its first step in the second functional, once it is predicted to gain under 4 meV more in the first or 8 meV in the second, and that gain is counted. One that runs out of steps may have up to 50 meV left. The size correction (after Kumagai and Oba) uses a static permittivity of 8.9.", "Only the nearest neighbours are listed, so longer bonds may be left out.", "The remaining notes are on the crystal's structure and ground state.", "The gap in r²SCAN+rVV10 is typically 20 to 30% too narrow, by our tests.", "With spin–orbit coupling a gap in r²SCAN+rVV10 is usually too narrow, so it needn't be nearer the real one than the gap without."], "caution": "Some of these results are doubtful; see the notes after them.", "structure": {"cell": {"a": 7.522}, "sites": [["Ca", "4a", 0, 0, 0], ["Te", "8c", 0.3937, 0.3937, 0.3937]], "relaxed_in": "r²SCAN+rVV10", "starting_structure": "a guess, made by putting other elements into another crystal's structure, and relaxing or resizing it with learned potentials"}, "values": {"stable_charges": null, "transition_levels": null, "formation_energy_with_fermi_level_at_valence_band_top_eV": null, "formation_energy_with_fermi_level_in_mid_gap_eV": null}, "ground_state": {"method": "r²SCAN+rVV10", "program": "our DFT code", "energy_above_hull_meV_per_atom": 86, "magnetic_order": "none"}, "notes_on_the_results": {"notes": ["The band edges are HSE06's, by our DFT code, 2.6 eV apart. Aligned by the mean electrostatic potential, HSE06's valence-band top lies 0.31 eV below r²SCAN+rVV10's, and its conduction-band bottom 0.26 eV above r²SCAN+rVV10's, whose gap is 2.02 eV with the supercell's settings. These values leave out spin–orbit coupling, which narrows the ground state's gap by 0.12 eV. Unless it is said below, a deep level stays put while those edges move, so its depth changes by that edge's shift.", "The defect's levels aren't settled, since at a charge of +4, +2 and −4 the whole cell rearranged. Started from the same rearrangement, the perfect supercell gains nothing that matters in PBEsol, so the rearrangement is the defect's own, and reaches too far for this cell.", "The study goes on without counting those runs of the defect, so none of the numbers below is settled. As the Fermi level rises through the gap, the defect's charge goes from +1 to 0, then −1, then −2. (+1/0) lies 0.50 eV above the valence-band top and 2.09 eV below the conduction-band bottom. (0/−1) lies 1.02 eV above the valence-band top and 1.57 eV below the conduction-band bottom. (−1/−2) lies 1.14 eV above the valence-band top and 1.45 eV below the conduction-band bottom.", "At a charge of 0, one Te atom nearby moves 1.7 Å towards the site, and then has 3 Te at 2.81 to 3.19 Å. At a charge of −1, with one unpaired electron and 65% of the atoms' spin on four Te, its 6 nearest Te (at first 3.17 Å away) move by 0.2 to 0.4 Å inwards. At a charge of +1, with one unpaired electron and 56% of the atoms' spin on two Te, one Te atom nearby moves 1.7 Å towards the site, and then has 3 Te at 2.83 to 3.26 Å. At a charge of −2, its 6 nearest Te (at first 3.17 Å away) move about 0.2 Å inwards.", "Formation energy, not settled: 1.19 eV with the Fermi level in mid-gap (1.12 eV at the valence-band top and −1.40 eV at the conduction-band bottom), under the conditions of growth that favour the defect most, with a chemical potential, counted from the element at 0 K, of −3.85 eV for Ca, in equilibrium with elemental Te and solid CaTe from the Materials Project. Where the energy is below zero, the defect would form until it had moved the Fermi level. These energies put the crystal 86 meV per atom above its competing phases of other formulas, so it is taken as level with them, which narrows the chemical potentials' range or fixes them.", "At a charge of −1 the defect can capture an electron from the conduction-band bottom, which frees 1.45 eV. Its luminescence isn't settled, since its levels aren't, so these numbers are only for information. The atoms then move, by 4.1 amu^½ Å in mass-weighted distance, and give 0.16 eV to phonons, so the emission peaks at 1.29 eV. Of that relaxation, 0.08 eV is the correction for the cell's size, mostly for the ions' polarisation beyond it. The motion and its forces are only those within the cell. By the forces that set off that motion, the phonons' mean energy is 14 meV, and so the Huang–Rhys factor is 11. That makes the band 0.11 eV wide at half its height in the cold, and 0.22 eV at 300 K. The two states' parabolas cross 2.6 eV up, which is the classical barrier to capture without light. Any error in HSE06's gap passes into these energies.", "At a charge of +4, +2 and −4 at least one starting structure didn't settle, or rearranged the whole cell, and is left out.", "These further numbers aren't settled. States at a charge of +4, +2 and −4 aren't counted, since the whole cell rearranged. If they are counted, then by r²SCAN+rVV10's own states, at +4, +3, +2, +1, 0, −1, −2, −3 and −4, (+2/+1) lies 0.32 eV above the valence-band top, (−2/−4) lies 0.38 eV below the conduction-band bottom and the uncounted state at a charge of +4 misses being stable by 0.43 eV.", "The remaining notes are on the crystal's structure and ground state.", "Another structure of this formula, one built by analogy with a form of BaTe₂, in space group I4/mcm, lies 40 meV per atom below the crystal."], "on_the_method": {"known_error": "This sort of defect wasn't checked systematically, but donors' levels deeper than 0.1 eV were 0.4 eV from measured ones on average, and anion vacancies' 0.6 eV; formation energies were 0.5 eV off for Schottky and Frenkel pairs, nearly all in halides, and a like calculation of neutral oxygen vacancies was 0.8 eV off."}}, "run_times": {"this_property": ["Our DFT code, r²SCAN single point, 2 runs (12 atoms): 3 s (3×3×3 k-mesh) and 4 s (5×5×5 k-mesh) on 4 vCPUs (AMD EPYC).", "Our DFT code, r²SCAN single point with band energies, 4 runs (12 atoms): from 5 s (3×3×3 k-mesh, bands at 17 k-points) to 7 s (54 k-points, bands at 4 k-points) on 4 vCPUs, summing to 25 s.", "Our DFT code, HSE06 single point with band energies (12 atoms, 3×3×3 k-mesh, bands at 3 k-points): 71 s on 16 vCPUs (Intel Xeon).", "Our DFT code, r²SCAN DFPT Γ-point phonons, permittivity and Born charges with their ground state (12 atoms, 32 k-points, further k-points of its own for the field's response): 58 s on 16 vCPUs (Intel Xeon).", "pydefect, finite-size charge corrections, 39 runs: 1 to 3 s each on 4 vCPUs, summing to 86 s.", "Its runs, timed or not, include those on the perfect crystal, and any on an element, but not those behind its hull of competing phases."]}}